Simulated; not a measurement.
{"formula": "KSrPuBr6", "space_group": "P-31c", "property": "Bader charges", "method": {"name": "r²SCAN+U (U = 1 eV on Pu), with Bader's analysis of the density", "program": "our DFT code", "known_error": "In our tests on over 100 crystals, our DFT code's and VASP's mean charges of an element differed by 0.01 e in the median, and by about 0.3 e at most, in perchlorates, where our DFT code's match a calculation with all the electrons."}, "notes": ["A Bader charge is not an oxidation state: in a salt it's usually smaller, and in an alloy it also counts how the atoms share the space.", "Our own script averages the atoms' charges, and gives any maximum of the density on a bond between two like atoms of a non-metal or metalloid to those atoms.", "The values leave out spin–orbit coupling.", "The remaining notes are on the crystal's structure and ground state.", "With spin–orbit coupling a gap in r²SCAN+U is usually too narrow, so it needn't be nearer the real one than the gap without.", "r²SCAN+U can choose the wrong magnetic order, or give one to a crystal that really has none."], "caution": "The crystal's structure or ground state is in some doubt; see the notes after the results.", "structure": {"cell": {"a": 7.738, "c": 13.742}, "sites": [["K", "2b", 0, 0, 0], ["Sr", "2c", "1/3", "2/3", 0.25], ["Pu", "2d", "2/3", "1/3", 0.25], ["Br", "12i", 0.0157, 0.3685, 0.6309]], "relaxed_in": "r²SCAN+U (U = 1 eV on Pu)", "starting_structure": "a calculated one from the Alexandria database"}, "values": {"mean_charges_e": {"K": 0.87, "Sr": 1.6, "Pu": 1.96, "Br": -0.74}, "mean_basin_volumes_Å3": {"K": 23.5, "Sr": 19.8, "Pu": 21.6, "Br": 46.0}}, "ground_state": {"method": "r²SCAN+U", "program": "our DFT code", "energy_above_hull_meV_per_atom": 20, "magnetic_order": "ferromagnetic", "kind_of_order_is_decided_in_this_method": false}, "notes_on_the_results": {"notes": ["The basins leave out 4% of the cell, where the density is under 0.001 electrons per bohr³.", "The remaining notes are on the crystal's structure and ground state.", "The ground state's moments on plutonium are the spins alone, without the orbital moments that spin–orbit coupling brings. The real moments on plutonium, and their order, may be quite different, or they may vanish.", "The magnetic order is undecided, since the lowest states are too close to rank with confidence. The spins lie 7.7 Å or more apart and hardly couple, so they would be paramagnetic at all but the lowest temperatures.", "An order of the f orbitals strains the crystal by up to 0.3% and shifts atoms by up to 0.01 Å, which is averaged out in the structure that is given."]}, "run_times": {"this_property": ["Our DFT code, r²SCAN+U single point with Bader charges (18 atoms, 60 k-points, spin-polarised): 2.2 min on 16 vCPUs (Intel Xeon)."]}}